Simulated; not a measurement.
{"material": "amorphous Si₅₆Y₃₁B₁₃ oxide", "nominal_atomic_percent": {"B": 4.68, "O": 64.03, "Si": 20.14, "Y": 11.15}, "how_its_cells_were_made": "The learned potential PET-MAD-S 1.6 cooled 6 melts of about 100 atoms (starting temperature 3900 to 4300 K) at 110 to 120 K/ps, with its pressure corrected to DFT's, to 45% of their starting temperature, and then to 300 K in a few ps. VASP, in r²SCAN+rVV10 without spin, then relaxed each glass's atoms and volume at 0 K. Springs kept the hot anions from pairing. So fast a quench leaves more disorder than a real glass has, and the composition may really crystallise or unmix.", "cell": "Number 3 of 6. One cell's values scatter about the glass's.", "atoms_in_the_cell": {"B": 4, "O": 66, "Si": 21, "Y": 12}, "structure": {"method": "A learned potential's quench, last relaxed in r²SCAN+rVV10 by our DFT code.", "cubic_cell_side_angstrom": 11.085, "positions_angstrom": {"B": [[2.04, 0.76, 0.91], [8.96, 9.57, 6.3], [4.56, 9.43, 0.71], [7.03, 9.68, 7.77]], "O": [[2.62, 2.12, 7.18], [3.4, 1.22, 0.85], [8.06, 2.42, 10.21], [2.61, 7.67, 9.6], [8.62, 7.8, 2.64], [10.22, 9.75, 9.88], [6.72, 4.55, 5.76], [5.37, 9.94, 1.76], [1.76, 5.84, 7.82], [5.17, 7.15, 7.05], [11.01, 4.03, 3.74], [2.85, 3.99, 5.29], [1.49, 0.29, 10.85], [4.47, 0.66, 5.48], [9.71, 0.5, 4.61], [3.74, 5.31, 9.27], [9.24, 4.13, 5.63], [7.24, 8.5, 8.44], [0.33, 3.18, 9.69], [5.6, 3.62, 10.19], [6.35, 6.65, 2.02], [4.12, 5.24, 0.77], [1.38, 9.03, 3.24], [1.27, 5.98, 2.67], [0.48, 3.32, 6.29], [7.73, 10.01, 6.63], [9.23, 9.1, 5.04], [6.07, 6.12, 10.32], [6.61, 7.51, 4.56], [3.71, 7.69, 2.98], [5.1, 8.17, 0.18], [11.07, 4.16, 1.12], [5.97, 10.46, 8.14], [9.67, 4.98, 10.05], [7.56, 2.97, 3.85], [1.49, 0.87, 2.12], [7.74, 10.96, 1.1], [2.18, 10.26, 5.72], [2.28, 3.64, 2.46], [3.76, 1.32, 9.31], [1.27, 8.08, 6.72], [1.08, 10.26, 8.28], [7.8, 7.71, 11.07], [10.38, 0.98, 8.41], [0.18, 5.9, 5.67], [1.22, 5.56, 10.42], [10.31, 6.84, 8.0], [1.83, 1.68, 4.66], [5.87, 1.23, 2.69], [4.99, 3.55, 3.19], [7.69, 4.75, 8.17], [3.42, 10.45, 3.51], [7.37, 10.4, 3.58], [3.09, 9.34, 1.14], [11.03, 8.17, 0.86], [9.98, 9.63, 7.2], [8.1, 5.54, 3.71], [5.84, 1.26, 10.98], [6.91, 3.25, 1.34], [7.29, 2.33, 7.35], [9.99, 9.96, 2.72], [4.43, 10.23, 10.57], [4.59, 9.0, 5.33], [4.35, 6.22, 4.92], [3.44, 9.54, 7.78], [5.14, 3.65, 7.5]], "Si": [[6.61, 10.9, 2.21], [5.21, 7.5, 5.43], [7.41, 6.95, 3.26], [11.08, 4.48, 10.62], [6.35, 2.81, 2.78], [2.93, 9.01, 2.75], [2.01, 9.46, 7.15], [8.95, 10.35, 3.93], [6.69, 2.65, 10.94], [10.8, 4.35, 5.3], [1.99, 2.75, 5.85], [4.37, 0.76, 10.67], [7.9, 4.29, 4.71], [2.3, 6.12, 9.39], [6.73, 3.84, 7.24], [3.77, 10.36, 5.12], [4.85, 5.0, 10.49], [10.49, 10.47, 8.47], [0.5, 6.69, 7.08], [6.36, 7.19, 0.48], [0.88, 4.42, 2.46]], "Y": [[10.86, 7.63, 2.89], [4.93, 8.54, 8.89], [3.87, 5.21, 6.77], [5.06, 1.35, 7.46], [9.09, 9.35, 0.72], [3.44, 1.89, 3.15], [8.43, 6.59, 9.1], [0.62, 11.08, 3.92], [1.51, 1.54, 8.96], [1.32, 9.12, 10.69], [9.21, 2.97, 8.63], [3.65, 5.51, 2.89]]}}, "density": {"method": "The volume that VASP's r²SCAN+rVV10 gave after the learned potential's quench.", "known_error": "It was 4% from the measured density (root mean square) in 45 oxide glasses and dense films.", "g_per_cm3": 3.36}, "thermal_conductivity": {"method": "Calculated by the harmonic theory of Allen and Feldman, in r²SCAN+rVV10 without spin, by our plane-wave PAW DFT code. That relaxed the cell's atoms again at its volume, to 0.003 eV/Å, and found its force constants by perturbation theory, at 500 eV and Γ. They were interpolated to 4×4×4 wavevectors, with the long-ranged forces of the Born charges. A mode's diffusivity sums its couplings to the others by the heat flux, and we gave that sum's delta function a Gaussian's standard deviation of 1.3 meV, which is four spacings of the lower half of the modes. The modes have Bose–Einstein statistics, and the structure is frozen at every temperature. Anharmonicity, the long free paths of sound waves, any electrons' heat and a film's interfaces are left out.", "known_error": "It usually reads low, and it failed its check on films. For about 55 bulk oxide glasses at room temperature, it gave a median 0.8 of the measured value, and 0.65 to 1.1 for eight in ten. About a quarter of those were measured as diffusivities, which we multiplied by our own heat capacities. For 19 oxide and nitride films the median was 0.8 too, but that range was 0.5 to 1.6, and it predicted the changes between one laboratory's films no better than assuming none. In–Zn and In–Ga–Zn oxides read 0.45 to 0.75, and no oxide of Hf or Zr could be checked. Other temperatures are nearly unchecked, and the cold values can be much lower still, as Si₃N₄'s was at 100 K.", "at_300_k_w_per_m_k": 0.729, "along_x_y_and_z_at_300_k_w_per_m_k": [0.758, 0.683, 0.745], "by_temperature_w_per_m_k": {"100 K": 0.4, "150 K": 0.533, "200 K": 0.621, "250 K": 0.683, "300 K": 0.729, "400 K": 0.792, "500 K": 0.831, "600 K": 0.857}}, "dielectric_response": {"method": "Perturbation theory in r²SCAN+rVV10 by our DFT code, on a shifted 2×2×2 mesh, with the ions' part from the harmonic modes at Γ. One soft mode can dominate that part in a cell.", "known_error": "These weren't themselves checked against measurements. In 356 oxide cells both constants were a median 2% above those of a method in VASP, whose static constant erred by about 25% against measured oxides. That one was 1.6 to 1.8 times too high for five of nine films with much La or Zr, and only 0.4 to 0.6 of the four highest measured constants, those of Nb₂O₅, SrTa₂O₆, LaLuO₃ and a bismuth borate.", "electronic_dielectric_constant": 2.77, "static_dielectric_constant": 7.27, "mean_born_charges_e": {"B": 2.32, "O": -1.84, "Si": 3.26, "Y": 3.63}}, "run_times": ["r²SCAN+rVV10 relaxation, perturbation theory with a field and Allen–Feldman sums in our DFT code (103 atoms): 472 s on 16 vCPUs (AMD EPYC)."]}